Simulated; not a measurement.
{"formula": "C14H11GdN2O11", "space_group": "P-1", "property": "refractive index and optical absorption", "method": {"name": "r²SCAN+rVV10 by independent particles, moved to HSE06's gap, without excitons, local fields, phonons or spin–orbit coupling", "program": "dft", "known_error": "We have no test on magnets, and in our tests on 54 other crystals with direct gaps over 1.2 eV, it missed the refractive index measured below the gap by 3% on average."}, "notes": ["The onsets share the error of HSE06's gap. In our tests on 150 semiconductors to which it gave 1 to 4 eV, HSE06 missed the measured gap by 0.3 eV on average, and was up to about 1 eV too narrow in ionic ones.", "Coordinates of k are in the reciprocal axes of the conventional cell.", "The remaining notes are on the crystal's structure and ground state.", "The gap in r²SCAN+rVV10 is typically 20 to 30% too narrow, by our tests.", "r²SCAN+rVV10 can choose the wrong magnetic order, or give one to a crystal that really has none."], "caution": "The crystal's structure or ground state is in some doubt; see the notes after the results.", "values": {"refractive_index_at_long_wavelengths": 1.81, "electronic_permittivity": 3.29, "refractive_index_at_589_nm": 1.87, "refractive_index_at_589_nm_by_polarisation": {"at 21° from c": 1.58, "at 22° from b": 1.95, "at 27° from a": 2.05}, "birefringence_at_long_wavelengths": 0.407, "birefringence_at_589_nm": 0.47, "abbe_number": 17, "onset_of_direct_absorption_at_1_per_μm_eV": 3.8, "onset_above_band_gap_eV": 0.02, "onset_of_direct_absorption_at_10_per_μm_eV": 3.86, "direct_absorption_at_589_nm_per_μm": 0, "efficiency_of_an_ideal_solar_cell_0.5_μm_thick_by_direct_absorption_percent": 0.3}, "structure": {"cell": {"a": 8.966, "b": 9.215, "c": 9.16, "alpha": 85.79, "beta": 90.29, "gamma": 85.33}, "sites": [["N", "2i", 0.123, 0.1668, 0.1643], ["N", "2i", 0.1362, 0.8778, 0.7256], ["H", "2i", 0.0175, 0.6623, 0.5309], ["H", "2i", 0.1318, 0.4013, 0.4108], ["H", "2i", 0.3063, 0.2451, 0.6777], ["H", "2i", 0.312, 0.5049, 0.5393], ["H", "2i", 0.3227, 0.6727, 0.0634], ["H", "2i", 0.3216, 0.585, 0.3331], ["H", "2i", 0.4016, 0.386, 0.4454], ["H", "2i", 0.4173, 0.6467, 0.9272], ["H", "2i", 0.438, 0.0229, 0.5818], ["H", "2i", 0.4598, 0.883, 0.183], ["H", "2i", 0.4918, 0.1443, 0.1], ["Gd", "2i", 0.0911, 0.6294, 0.8528], ["C", "2i", 0.0577, 0.2676, 0.8263], ["C", "2i", 0.0551, 0.999, 0.7598], ["C", "2i", 0.1027, 0.0278, 0.206], ["C", "2i", 0.1198, 0.1336, 0.755], ["C", "2i", 0.221, 0.7782, 0.3031], ["C", "2i", 0.2265, 0.9235, 0.2222], ["C", "2i", 0.259, 0.2076, 0.1325], ["C", "2i", 0.2581, 0.1408, 0.6878], ["C", "2i", 0.2714, 0.3687, 0.0988], ["C", "2i", 0.2709, 0.8854, 0.6662], ["C", "2i", 0.3323, 0.0175, 0.6367], ["C", "2i", 0.3516, 0.7425, 0.6306], ["C", "2i", 0.3656, 0.9644, 0.1764], ["C", "2i", 0.3838, 0.1083, 0.131], ["O", "2i", 0.0345, 0.3708, 0.3817], ["O", "2i", 0.0406, 0.7478, 0.0776], ["O", "2i", 0.1153, 0.3841, 0.7881], ["O", "2i", 0.1347, 0.7587, 0.404], ["O", "2i", 0.1472, 0.4477, 0.0758], ["O", "2i", 0.2928, 0.6269, 0.6768], ["O", "2i", 0.3129, 0.459, 0.4451], ["O", "2i", 0.3229, 0.6788, 0.2632], ["O", "2i", 0.3225, 0.696, 0.9579], ["O", "2i", 0.3965, 0.4152, 0.0968], ["O", "2i", 0.4678, 0.7486, 0.5574]], "relaxed_in": "r²SCAN+rVV10", "starting_structure": "a measured one from the Crystallography Open Database"}, "ground_state": {"method": "r²SCAN+rVV10", "program": "dft", "energy_above_hull_meV_per_atom": 159, "magnetic_order": "antiferromagnetic", "kind_of_order_is_decided_in_this_method": false}, "notes_on_the_results": {"notes": ["Every transition is moved up by 0.83 eV, which makes the least direct gap 3.80 eV, as in HSE06. That is also its band gap, to within 0.02 eV.", "The transition across r²SCAN+rVV10's least direct gap, at the zone-boundary point k = (0.5, 0.5, 0.5), is forbidden or nearly so: its Kane energy 2|p|²/m is under 0.01 eV. The first transition at that point whose mean Kane energy is 1 eV or more lies 0.56 eV higher. But absorption is strong just above that gap, so the transition across the least direct gap doesn't describe the edge.", "Some polarisation reaches 1 per μm at 3.80 eV, and at 4.08 eV all of them do, a spread of 0.28 eV. The first polarisation lies at 14° from a and the last nearly perpendicular to the ab plane, 85° apart.", "Up to 11 eV, the mean ε₂, smoothed by 0.1 eV, has peaks of 3.9 at 4.7 eV and 1.7 at 10.3 eV.", "In a magnet one shift for all transitions is crude, and those within an ion's own shell, which colour many such crystals, are missing. Local fields would lower the index and the absorption most for light polarised perpendicular to its chains. r²SCAN+rVV10 misplaces the f levels of Gd, so the transitions from or to them are unreliable.", "The remaining notes are on the crystal's structure and ground state.", "The crystal's relaxation moved far from the starting structure.", "Its volume ends 6% smaller than in the measured structure from which it began. The calculation leaves out thermal and zero-point expansion.", "The magnetic order is undecided, since the lowest states are too close to rank with confidence."]}, "run_times": {"this_property": ["HSE06 single point with band energies (78 atoms, 12 k-points, bands at 7 k-points, spin-polarised): 2.5 min on 32 vCPUs (AMD EPYC).", "r²SCAN+rVV10 single point with independent-particle optics (78 atoms, 54 k-points, 370 bands, k·p interpolation between the k-points, spin-polarised): 6.1 min on 16 vCPUs (AMD EPYC).", "r²SCAN+rVV10 single point with independent-particle optics (78 atoms, 54 k-points, 1 k-point for the optics, 132 empty bands, spin-polarised): 9.1 min on 16 vCPUs (AMD EPYC).", "Together these used 5.4 vCPU-hours."]}}